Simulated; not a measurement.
{"formula": "CdSe", "space_group": "P6_3mc", "property": "the electronic and static permittivities, Born charges and optical vibrations at Γ", "method": {"name": "the dielectric response, starting from the crystal as relaxed in HSE06", "program": "our DFT code", "run_in": "HSE06", "as_run": ["Our DFT code calculated the response to a field and the vibrations at Γ by perturbation theory in HSE06, for the relaxed crystal."], "by_quantity": ["birefringence: HSE06, of the electrons alone, at long wavelengths; in size", "refractive index: HSE06, of the electrons alone, at long wavelengths"], "in_general": "Perturbation theory gives the electronic permittivity and, except in most magnets, the Born charges. Where it can't take the ground state's functional, another stands in. Harmonic vibrations give the ions' part. Against measurements, r²SCAN's electronic permittivity was typically 5% off (HSE06's 2%), at worst 31% high or 66% low, and the top frequency 3%. Across 120 crystals, r²SCAN's static permittivity was typically 4% off below 20, and 21% above. Our DFT code gives the electrons' response and force constants. A repeat uses VASP. Our own scripts take slopes where runs give only forces or Berry phases, impose symmetry and sum rules, find the modes, and apply Gonze and Lee's formulas."}, "notes": ["Our DFT code calculated the response to a field and the vibrations at Γ by perturbation theory in HSE06, for the relaxed crystal."], "structure": {"cell": {"a": 4.349, "c": 7.085}, "sites": [["Cd", "2b", "1/3", "2/3", 0], ["Se", "2b", "1/3", "2/3", 0.3761]], "relaxed_in": "HSE06", "starting_structure": "a measured one from the Crystallography Open Database"}, "values": {"electronic_permittivity": 5.98, "static_permittivity": 9.4, "refractive_index": 2.446, "birefringence": 0.017, "lowest_optical_vibration_at_Γ_in_cm⁻¹": 37, "highest_vibration_at_Γ_without_the_longitudinal_shift_in_cm⁻¹": 183, "highest_vibration_at_Γ_with_the_longitudinal_shift_in_cm⁻¹": 204}, "notes_on_the_results": {"notes": ["Electronic permittivity ε∞, with the ions held: 5.96 in the plane of a and b and 6.04 along c, with a mean of 5.98. Well below the gap and above the vibrations, the mean gives a refractive index of 2.446, and the birefringence is 0.017, with the higher index for a field along c.", "Born charges in e, as means over directions: Cd +2.23, Se −2.23. For a shift and a field along c they are +2.29 and −2.29.", "Static permittivity, with the ions free and the cell held: 9.24 in the plane of a and b and 9.80 along c, with a mean of 9.43. Of the 3.44 that the ions add to the mean, 2.19 comes from the vibration at 164 cm⁻¹ (kinetic energy 59% Se and 41% Cd) and 1.25 from that at 160 cm⁻¹ (59% Se and 41% Cd). The polar vibrations' mean frequency, weighted by what each adds and taken over inverse squares, is 162 cm⁻¹.", "Optical vibrations at Γ, without the longitudinal shift, in cm⁻¹: 37 (×2), 123, 160*, 164* (×2), 167 (×2), 183. Those marked * are infrared-active. The lowest one's kinetic energy is 66% Cd and 34% Se, and the highest one's 88% Se and 12% Cd. With the field that a long polar wave brings, the highest frequency in any direction is 204 cm⁻¹, and that vibration's kinetic energy is 59% Se and 41% Cd."]}, "run_times": {"this_calculation": ["Our DFT code, HSE06 DFPT Γ-point phonons with their ground state (4 atoms, 245 k-points): 3.6 min on 32 vCPUs (Intel Xeon).", "Our DFT code, HSE06 single point (4 atoms, 75 k-points): 13 s on 16 vCPUs (Intel Xeon).", "Our DFT code, HSE06 DFPT permittivity and Born charges with their ground state (4 atoms, 75 k-points, 600-point k-mesh for the field's response in a reduced basis, 18-point k-mesh for the exact exchange in that response): 7.5 min on 16 vCPUs (Intel Xeon).", "Together these used 4.0 vCPU-hours."]}}